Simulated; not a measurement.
{"film": "amorphous InGaZnO₄ of low density (5.53 g/cm³)", "defect": "one H in an oxygen vacancy", "method": "Plane-wave PAW DFT in VASP 6.6.1, with the potentials In_d, Ga_d_GW, Zn, O and H, at 450 eV, in a periodic amorphous cell of about 72 metal atoms, made self-consistent at the one k-point (¼, ¼, ¼). Each run begins with a rough one in PBEsol, which in a charged cell gives a BRMIX warning, as it starts from neutral atoms. Every run is a single point at a structure that r²SCAN relaxed in our DFT code, in a cell that a learned potential had quenched. A defect's structure is a minimum from a search about one site. It needn't be the lowest there, nor its charge the stable one. The cell has one defect for about 100 O, and a uniform background cancels any charge. Its O are matched to the perfect film's by the least movement, which also names any vacant site, and a distance from the defect is from the nearest of that site and its H. r²SCAN and LAK are meta-GGAs, and HSE06 is a screened hybrid. A quadrupole coupling, as NMR sees it, is C_Q = eQV_zz/h, where V_zz is the largest principal value in size of the electric field gradient at the nucleus, with the atoms at rest and no spin. η is that tensor's asymmetry, from 0 to 1, and near 1 the sign of C_Q means little. Q is 2.85783 for ²H, −25.58 for ¹⁷O, 772 for ¹¹⁵In, 107 for ⁷¹Ga and 122 for ⁶⁷Zn, in mb (Pyykkö, Mol. Phys. 116, 1328, 2018), the last good to 8%. The cores are frozen, so their polarisation is left out. The atoms described are any H, any hydroxyl's O, the nearest metal to any H on metal and, where electrons are trapped, the nearby metal or pair of metals whose spheres gain most s electrons in r²SCAN. Beside an H, those must also match the metals that hold the electrons in our DFT code. If that leaves no O or no metal, the most changed one is added, which is that within 4 Å whose 1s level the defect moves most, up or down. In, Ga and Zn count as bonded to O within 2.65, 2.35 and 2.5 Å, and to H within 2.45, 2.2 and 2.25, and H to O within 1.3.", "film's_making": "The film is modelled by 8 cubic, periodic and stoichiometric cells of 168 atoms, with no surface and no hydrogen of their own. A learned potential cooled each from a melt, at 10 K/ps from 1,900 to 700 K, in a swollen box that it then released, which left it less dense, with wider voids. r²SCAN relaxed the cells to zero pressure, though a cube keeps a shear stress of about 1 GPa, and aged them: it put a vacancy (neutral, and +2) or a proton at each O, or a hydride beside each metal atom, relaxed, undid that and relaxed again, and kept any form that was over 0.04 eV lower with no O–O or metal–metal bond. A wider search can still find lower ones. A sputtered or ALD film isn't made so, and its structure may differ.", "known_errors": "Against PySCF's r²SCAN with all electrons in 11 small molecules, the gradients at In, Ga and Zn were on average 10 to 12% too small with the usual potentials, and 2 to 4% with semicore ones, which free the next s and p shells. With either they were about 4% too small at O, and 3% too large at H. In four cells of amorphous InGaZnO₄, semicore potentials raised In's by 10%, Ga's by 9% and Zn's by 4%. No value here is corrected for that. In five defects' cells with the usual potentials, a cutoff of 600 eV or four k-points moved an element's in r²SCAN by under 1% on average. No larger cell was tried, and no second code has repeated a film.", "lab_check": "Against seven measured couplings of Zn, Ga and O in crystalline oxides and hydroxides, r²SCAN's median miss was 20%, which misses our bar of 15%, LAK's 20% and HSE06's 18%. r²SCAN's were 20 to 26% too small at three Ga, 43% at the one Zn, and up to 17% too large at three O. With semicore potentials, which we tried afterwards, its median miss was 18%. We found none at In or H, or in a film.", "series": "Quadrupole couplings: single H atoms in oxygen vacancies in amorphous InGaZnO₄ of low density (5.53 g/cm³)", "cell": {"name": "cell 7, site 152", "atoms_with_no_defect": "In24 Ga24 Zn24 O96", "side_Å": 13.14, "film's_density_g/cm³": 5.53}, "charge": "+1", "hydrogen_is": "H on metal", "metals_about_the_vacant_site_in_the_perfect_film": "Ga3Zn", "atoms_within_4_Å_of_the_defect_or_described_below,_by_their_numbers_in_this_cell,_xyz_in_Å": "the vacant site: -3.04 -2.91 -1.06; H 167: 0.00 0.00 0.00; In 12: 0.91 -1.26 -0.76; Ga 46: -4.15 -3.78 -2.57; O 80: -0.98 -2.61 -0.79; O 158: -4.44 -4.56 -0.93; Zn 55: -2.24 -1.19 0.09; O 157: -0.45 1.58 1.57; O 91: -4.00 -1.87 0.86; Ga 28: -4.69 -3.56 0.61; Zn 66: -0.32 -0.19 2.42; Ga 40: -1.11 -3.15 -2.56; O 164: -2.42 -4.36 -2.97; O 77: -4.33 -2.02 -3.00; O 104: -1.17 -1.82 1.75; O 98: -2.80 0.00 -1.34; O 145: 2.98 -0.46 -0.43; Ga 47: -3.13 -0.59 -3.04; O 86: -1.48 -1.50 -3.41; O 144: 1.54 -0.51 2.76; O 107: 1.39 -0.98 -2.74; O 142: 1.67 -2.84 0.56; O 113: -0.37 1.38 -3.03; O 165: -3.66 -4.37 1.91; Zn 56: 0.68 3.03 1.42; O 119: -3.08 0.79 1.27; Zn 50: -0.21 -3.41 0.90; Ga 42: -0.08 -0.24 -3.65; In 10: 3.02 -1.40 1.51; Ga 41: -2.04 1.82 2.44; O 90: 6.45 -2.48 -1.51; In 0: -3.19 1.87 -0.60; In 2: 3.47 1.56 -0.19; Ga 26: -4.54 -6.45 -0.66; In 11: -2.71 -2.76 2.81; O 140: -5.00 -4.80 -3.87; Zn 53: -2.47 -5.78 1.64; O 129: 2.36 3.18 0.44", "about_this_form": ["This form is a minimum in r²SCAN, but not in HSE06. Relaxing it in HSE06 in our DFT code led to another structure, with a move of 0.5 Å. All values here, HSE06's included, are at r²SCAN's structure."], "nuclei": [{"nucleus": "²H of atom 167", "is": "an H on metal", "neighbours_(and_how_many_O_each_metal_has)": "In at 1.73 Å (4 O); nearest O at 2.27 and 2.79 Å", "C_Q_MHz": {"r²SCAN": 0.053, "LAK": 0.056, "HSE06": 0.053}, "η": {"r²SCAN": 0.05, "LAK": 0.05, "HSE06": 0.05}}, {"nucleus": "¹⁷O of atom 91", "is": "the most changed O within 4 Å", "neighbours_(and_how_many_O_each_metal_has)": "Ga at 1.84 Å (4 O), Zn at 2.04 Å (5 O), In at 2.15 Å (5 O), In at 2.50 Å (5 O)", "from_the_defect_Å": 2.38, "in_the_perfect_film": "Ga at 1.90 Å (5 O), Zn at 2.07 Å (5 O), In at 2.07 Å (5 O), In at 2.25 Å (5 O)", "moved_from_there_Å": 0.32, "in_the_perfect_film_in_r²SCAN": {"C_Q_MHz": -2.75, "η": 0.37}, "C_Q_MHz": {"r²SCAN": 3.63, "LAK": 3.36, "HSE06": 3.76}, "η": {"r²SCAN": 0.67, "LAK": 0.68, "HSE06": 0.7}}, {"nucleus": "¹¹⁵In of atom 12", "is": "the nearest metal to an H on metal", "neighbours": "O at 2.06, 2.19, 2.24 and 2.32 Å; H at 1.73 Å; nearest metal Zn at 2.94 Å", "from_the_defect_Å": 1.73, "in_the_perfect_film": "O at 2.05, 2.11, 2.16, 2.20, 2.23 and 2.37 Å; nearest metal Zn at 2.97 Å", "moved_from_there_Å": 1.14, "in_the_perfect_film_in_r²SCAN": {"C_Q_MHz": 245, "η": 0.26}, "C_Q_MHz": {"r²SCAN": -315, "LAK": -314, "HSE06": -329}, "η": {"r²SCAN": 0.6, "LAK": 0.61, "HSE06": 0.61}}], "other_atoms_within_4_Å": {"columns": "the atom (and its neighbours), its distance from the defect in Å, C_Q in MHz in the perfect film in r²SCAN, the same here in r²SCAN, LAK and HSE06, and η here in r²SCAN", "rows": ["Ga 46 (4 O, was 5 O) 2.07 7.7 -11.5 -11.6 -11.8 0.33", "O 80 (InGaZn2) 2.10 -1.65 -1.94 -1.74 -2.08 0.43", "O 158 (Ga3, was Ga4) 2.17 -2.24 6.16 5.78 6.34 0.22", "Zn 55 (5 O) 2.22 14.9 24.3 24.7 24.5 0.81", "O 157 (GaZn2) 2.27 4.61 4.67 4.40 4.89 0.29", "Ga 28 (4 O, was 5 O) 2.44 -12.0 -16.1 -16.0 -16.7 0.77", "Zn 66 (4 O) 2.45 21.9 20.4 20.8 20.4 0.26", "Ga 40 (4 O, was 5 O) 2.46 -18.8 12.4 12.3 12.9 0.40", "O 164 (Ga2Zn) 2.48 4.84 5.45 5.01 5.63 0.56", "O 77 (Ga3) 2.50 5.12 5.56 5.12 5.80 0.72", "O 104 (InZn3) 2.79 -1.98 -2.09 -1.92 -2.23 0.32", "O 98 (InGaZn) 2.93 5.69 5.65 5.20 5.87 0.25", "O 145 (In3Ga, was In3) 3.04 4.48 2.26 2.19 2.32 0.64", "Ga 47 (4 O) 3.05 11.9 14.5 14.8 15.0 0.49", "O 86 (Ga3) 3.15 5.46 5.48 5.13 5.67 0.21", "O 144 (InGaZn2) 3.21 1.83 2.03 2.00 2.10 0.34", "O 107 (In2GaZn) 3.23 4.50 3.54 3.35 3.72 0.88", "O 142 (In2Zn2) 3.34 1.27 2.45 2.29 2.61 0.13", "O 113 (Ga2) 3.35 5.01 5.08 4.75 5.25 0.86", "O 165 (InGaZn) 3.36 3.87 4.03 3.63 4.25 0.09", "Zn 56 (4 O) 3.42 -26.0 -26.5 -26.7 -27.7 0.67", "O 119 (In2GaZn, was In2Ga) 3.43 4.62 3.31 3.09 3.49 0.22", "Zn 50 (4 O) 3.47 22.7 -18.6 -18.9 -19.4 0.94", "Ga 42 (4 O) 3.66 -24.4 -27.3 -27.2 -28.7 0.32", "In 10 (5 O) 3.66 287 329 324 346 0.53", "Ga 41 (4 O) 3.66 17.8 -16.8 -17.0 -17.7 0.65", "O 90 (Ga3, was InGa3) 3.71 -3.64 4.69 4.37 4.87 0.87", "In 0 (5 O) 3.74 261 242 238 255 0.87", "In 2 (5 O) 3.81 132 115 116 121 0.80", "Ga 26 (4 O) 3.87 19.0 15.7 15.8 16.5 0.08", "In 11 (5 O) 3.88 139 71 67 76 0.56", "O 140 (InGaZn2) 3.92 1.95 -1.92 -1.82 -2.06 0.87", "Zn 53 (4 O) 3.98 -30.4 -27.1 -27.2 -28.3 0.80", "O 129 (In3Zn) 3.99 -2.26 -2.66 -2.39 -2.86 0.33"]}, "run_times": ["r²SCAN ground state, with core levels and field gradients, in VASP, 2 runs (168 atoms): 681 to 804 s each on 16 vCPUs (AMD EPYC, Intel Xeon).", "LAK ground state, with core levels and field gradients, in VASP (168 atoms): 882 s on 16 vCPUs (AMD EPYC).", "HSE06 ground state, with core levels and field gradients, in VASP (168 atoms): 4,144 s on 16 vCPUs (AMD EPYC)."]}